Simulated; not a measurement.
{"formula": "Pb2V5O12", "space_group": "P2/c", "property": "altermagnetism and spin splitting", "method": {"name": "r²SCAN+U (U = 1 eV on V)", "program": "dft", "known_error": "Its classing of a given order agreed with a second analysis for all 137 antiferromagnets in our tests, so it is as sure as the calculated order and structure."}, "notes": ["In the calculated order, spins are opposed in all of the V2–V2 pairs at 2.98 Å and in none of the V2–V3 pairs at 3.01 Å. An element's sites are numbered as they come in the structure. The real crystal's pattern can be another.", "The values leave out spin–orbit coupling.", "The remaining notes are on the crystal's structure and ground state.", "r²SCAN+U can choose the wrong magnetic order, or give one to a crystal that really has none.", "A U can give moments to a compound with one d electron that really has none, as it does the metal SrVO₃, and VO₂, whose ions really pair."], "structure": {"cell": {"a": 8.35, "b": 5.155, "c": 11.879, "beta": 98.62}, "sites": [["Pb", "4g", 0.2801, 0.349, 0.1782], ["V", "2e", 0, 0.8859, 0.25], ["V", "4g", 0.1514, 0.1243, 0.4738], ["V", "4g", 0.4359, 0.1116, 0.8834], ["O", "2e", 0, 0.5723, 0.25], ["O", "2f", 0.5, 0.0515, 0.25], ["O", "4g", 0.0623, 0.0179, 0.1062], ["O", "4g", 0.1691, 0.4352, 0.4866], ["O", "4g", 0.2125, 0.0088, 0.3294], ["O", "4g", 0.3636, 0.0317, 0.0304], ["O", "4g", 0.4538, 0.424, 0.8664]], "relaxed_in": "r²SCAN+U (U = 1 eV on V)", "starting_structure": "a measured one from the Crystallography Open Database"}, "values": {"is_altermagnet": false, "largest_spin_moment_within_a_sphere_μB": 0.72, "best_other_order_less_best_altermagnet_meV_per_magnetic_atom": -1.0}, "ground_state": {"method": "r²SCAN+U", "program": "dft", "energy_above_hull_meV_per_atom": 1, "magnetic_order": "antiferromagnetic"}, "notes_on_the_results": {"notes": ["It isn't an altermagnet, since a translation takes one spin's atoms to the other's, which makes the two spins' bands the same at every k-point. Of the orders that were searched, the best altermagnet lies 1 meV per V higher. That compares the best order of each sort on the structure and k-points of the search's rougher runs, and so leaves out what each gains by relaxing."]}}